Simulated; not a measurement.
{"formula": "PbSnGeBr6", "space_group": "P4_2nm", "property": "Bader charges", "method": {"name": "r²SCAN+rVV10, with Bader's analysis of the density", "program": "our DFT code", "known_error": "In our tests on over 100 crystals, our DFT code's and VASP's mean charges of an element differed by 0.01 e in the median, and by about 0.3 e at most, in perchlorates, where our DFT code's match a calculation with all the electrons."}, "notes": ["A Bader charge is not an oxidation state: in a salt it's usually smaller, and in an alloy it also counts how the atoms share the space.", "Our own script averages the atoms' charges, and gives any maximum of the density on a bond between two like atoms of a non-metal or metalloid to those atoms.", "The values leave out spin–orbit coupling.", "The remaining notes are on the crystal's structure and ground state.", "Without spin–orbit coupling, the gap in r²SCAN+rVV10 of a compound of Pb, Bi or Po can be far wider than the real one, as it is in PbTe and Bi₂Te₃.", "With spin–orbit coupling a gap in r²SCAN+rVV10 is usually too narrow, so it needn't be nearer the real one than the gap without."], "structure": {"cell": {"a": 6.914, "c": 12.919}, "sites": [["Pb", "2a", 0, 0, 0], ["Sn", "2a", 0, 0, 0.3316], ["Ge", "2a", 0, 0, 0.6664], ["Br", "4c", 0.1935, 0.1935, 0.5064], ["Br", "4c", 0.1987, 0.1987, 0.8218], ["Br", "4c", 0.2149, 0.2149, 0.1686]], "relaxed_in": "r²SCAN+rVV10", "starting_structure": "a calculated one from the Alexandria database"}, "values": {"mean_charges_e": {"Pb": 1.22, "Sn": 1.22, "Ge": 1.03, "Br": -0.58}, "mean_basin_volumes_Å3": {"Pb": 25.4, "Sn": 23.4, "Ge": 17.6, "Br": 39.9}}, "ground_state": {"method": "r²SCAN+rVV10", "program": "our DFT code", "energy_above_hull_meV_per_atom": 61, "magnetic_order": "none"}, "run_times": {"this_property": ["Our DFT code, r²SCAN+rVV10 single point with Bader charges (18 atoms, 64 k-points): 54 s on 4 vCPUs (Intel Xeon)."]}}